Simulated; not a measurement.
{"material": "RhGa on α-Ga₂O₃(11-20)", "family": "contacts to zinc oxide and gallium oxide", "design": {"semiconductor": "alpha-Ga2O3", "face": "(11-20)", "contact": "RhGa"}, "name": "RhGa on α-Ga₂O₃(11-20)", "semiconductor": "alpha-Ga2O3", "semiconductor_face": "(11-20)", "contact": "RhGa", "contact_structure": "relaxed from COD 1540930", "contact_space_group": "Pm-3m", "spin": "none, so any magnetic order is left out", "terminating_element": null, "segregated_element": null, "method": "Periodic cells of alternating semiconductor and contact, each with two interfaces and its own orientation of the contact, which takes the strain. The learned potential PET-MAD chose each cell's endings and arrangement. Our DFT code then relaxed all but the semiconductor's middle in r²SCAN (PAW, 480 eV). A barrier joins r²SCAN's Fermi level to the bulk's HSE06 band edges through the electrostatic potential in that middle, with spin–orbit coupling in the valence edge. It and the interface energy are means of the cell's two interfaces. The interface energy is against the bulk semiconductor and the strained contact, whose strain energy is the learned potential's, at the chemical potentials given, which are in the middle of any range that is left free, and against the pure element for any added atoms. That with no reservoir has each cell at the potentials that favour it least, of those that the two crystals allow. A relaxation has settled once its forces are under 0.12 eV/Å and the next step promises under 0.03 eV, or once they are under 0.35 eV/Å and two steps have gained under 0.03 eV.", "check_against_measurements": {"summary": "This method failed its comparison with measurements on such contacts. Against published electron barriers of 28 contacts on ZnO and β-Ga₂O₃, it was 0.57 eV off (root mean square), and 0.28 eV too low on average. The difference between two contacts was 0.75 eV off, which is worse than the 0.25 eV of predicting none, as it makes barriers vary with the metal far more than measured ones do. Compounds and interface energies are unchecked. That comparison came before the search was made to favour stoichiometric faces, and a rerun of most of its cases was still worse than predicting none. The calculated gaps of ZnO and β-Ga₂O₃ are only 2.50 and 4.19 eV, against a measured 3.35 (as quoted in Allen's thesis, University of Canterbury, 2008) and 4.88 (as quoted by Mock et al., Physical Review B 96, 245205, 2017), so hole barriers are probably too low. So these values are this method's, and aren't known to be a real contact's.", "properties": {}}, "notes": ["every interface is clean and at 0 K; the search lets the outer 3 to 4 Å of each crystal mix, which for a reactive metal can take up most or all of the contact, as that may be only 11 Å thick", "the search is short and can miss the lowest arrangement, and the barriers have no image lowering or band bending", "the k-mesh is shifted to leave out the zone's centre, so states at a band's very edge aren't sampled; a negative barrier means that the Fermi level lies in the band, and its size is rough", "VASP supplied the band edges' small steps from the k-mesh to the true extrema, and the spin–orbit shift", "in choosing the cells, any more or less O than a stoichiometric face has was priced at whichever end of the semiconductor's range of chemical potentials favours it least"], "caution": "Some of these results are doubtful; see the notes after them.", "electron_barrier_eV": 0.94, "hole_barrier_eV": 3.68, "hse06_band_gap_eV": 4.62, "interface_energy_J_per_m2": 1.86, "interface_energy_with_no_reservoir_J_per_m2": 2.09, "values_are": "means over the cells", "cells_without_a_result": 0, "barrier_standard_error_eV": 0.77, "barrier_standard_error_is": "from these cells' scatter", "chemical_potentials_against_the_elements_eV": {"Ga": -0.73, "O": -2.96, "Rh": -0.73}, "cells": [{"contact_face": "(110)", "contact_strains_percent": [5.5, -4.2], "area_angstrom2": 38.7, "formula": "Ga61O60Rh19", "electron_barrier_eV": 0.18, "hole_barrier_eV": 4.45, "interface_energy_J_per_m2": 1.81, "rough_electron_barriers_at_the_semiconductors_upper_and_lower_faces_from_the_field_in_its_middle_eV": [0.68, -0.33], "k_mesh": [6, 4, 1], "largest_force_eV_per_angstrom": 0.117, "relaxation_settled": true, "thickest_mixed_layer_angstrom": 0.0, "contact_atoms": 40, "contact_atoms_over_3.6_angstrom_from_the_semiconductors": 30, "structure_from_the_learned_potential": {"lattice_angstrom": [[5.325, 0.0, 0.0], [0.659, 7.264, 0.0], [0.857, 2.252, 40.918]], "species": ["Ga", "Ga", "Ga", "Rh", "Rh", "Rh", "Rh", "Ga", "Ga", "Ga", "O", "O", "O", "Ga", "Ga", "Ga", "Ga", "O", "O", "O", "O", "O", "O", "Ga", "Ga", "Ga", "Ga", "O", "O", "O", "O", "O", "O", "Ga", "Ga", "Ga", "Ga", "O", "O", "O", "O", "O", "O", "Ga", "Ga", "Ga", "Ga", "O", "O", "O", "O", "O", "O", "Ga", "Ga", "Ga", "Ga", "O", "O", "O", "O", "O", "O", "Ga", "Ga", "Ga", "Ga", "O", "O", "O", "O", "O", "O", "Ga", "Ga", "Ga", "Ga", "O", "O", "O", "O", "O", "O", "Ga", "Ga", "Ga", "Ga", "O", "O", "O", "O", "O", "O", "Ga", "Ga", "Ga", "Ga", "O", "O", "O", "O", "O", "O", "Ga", "Ga", "Ga", "Ga", "O", "O", "O", "Ga", "Ga", "Ga", "Rh", "Rh", "Rh", "Rh", "Rh", "Rh", "Ga", "Ga", "Ga", "Rh", "Ga", "Rh", "Ga", "Rh", "Ga", "Rh", "Ga", "Rh", "Ga", "Rh", "Ga", "Rh", "Ga", "Rh", "Ga", "Rh", "Ga"], "cartesian_positions_angstrom": [[5.472, 2.018, -16.163], [2.457, 6.793, -16.131], [3.955, 4.391, -16.017], [2.916, 2.023, -16.078], [5.0, 6.737, -16.076], [1.307, 4.395, -15.97], [0.925, 0.782, -14.216], [1.816, 3.029, -13.988], [0.804, 5.76, -13.984], [3.695, 0.791, -13.967], [2.626, 3.435, -12.303], [5.633, 5.284, -12.209], [3.472, 0.714, -12.021], [1.297, 0.817, -11.827], [1.816, 4.686, -11.193], [4.354, 6.236, -11.128], [3.928, 2.563, -11.118], [2.418, 6.478, -10.708], [0.325, 1.939, -10.582], [3.9, 4.394, -10.404], [2.932, 1.827, -9.694], [5.186, 6.631, -9.515], [1.212, 4.337, -9.482], [1.41, 2.525, -8.815], [1.698, 6.212, -8.754], [4.634, 4.639, -8.671], [4.299, 1.052, -8.644], [0.906, 0.724, -8.065], [4.836, 2.872, -7.997], [3.16, 5.474, -7.799], [5.807, 5.453, -7.252], [2.146, 2.918, -7.048], [3.532, 0.696, -6.979], [1.95, 4.67, -6.243], [1.637, 1.066, -6.239], [4.334, 6.208, -6.209], [4.016, 2.585, -6.215], [3.866, 4.357, -5.513], [2.427, 6.549, -5.515], [5.493, 1.816, -5.287], [2.828, 1.822, -4.744], [1.195, 4.338, -4.526], [5.109, 6.553, -4.51], [1.357, 2.582, -3.738], [4.298, 1.05, -3.738], [4.627, 4.682, -3.738], [1.687, 6.214, -3.738], [0.873, 0.713, -2.982], [4.781, 2.919, -2.982], [3.157, 5.448, -2.76], [5.819, 5.448, -2.225], [3.536, 0.713, -2.003], [2.119, 2.919, -2.003], [4.349, 6.214, -1.246], [1.965, 4.682, -1.246], [1.635, 1.05, -1.246], [4.019, 2.582, -1.246], [3.865, 4.345, -0.489], [2.449, 6.551, -0.489], [5.49, 1.816, -0.267], [2.827, 1.816, 0.267], [1.203, 4.345, 0.489], [5.111, 6.551, 0.489], [1.357, 2.582, 1.246], [4.298, 1.05, 1.246], [4.627, 4.682, 1.246], [1.687, 6.214, 1.246], [0.873, 0.713, 2.003], [4.781, 2.919, 2.003], [3.157, 5.448, 2.225], [0.494, 5.448, 2.76], [3.536, 0.713, 2.982], [2.119, 2.919, 2.982], [4.349, 6.214, 3.738], [1.965, 4.682, 3.738], [1.635, 1.05, 3.738], [4.019, 2.582, 3.738], [3.87, 4.345, 4.498], [2.456, 6.556, 4.52], [5.488, 1.806, 4.734], [2.824, 1.815, 5.279], [1.224, 4.344, 5.504], [5.117, 6.541, 5.502], [4.3, 1.045, 6.22], [4.644, 4.69, 6.202], [1.355, 2.566, 6.242], [1.705, 6.229, 6.249], [4.781, 2.936, 6.96], [0.85, 0.722, 7.045], [3.172, 5.443, 7.233], [0.498, 5.417, 7.785], [3.48, 0.756, 7.984], [2.09, 2.919, 8.057], [4.009, 2.6, 8.628], [4.336, 6.247, 8.663], [1.953, 4.69, 8.773], [1.577, 1.114, 8.832], [2.431, 6.548, 9.472], [3.806, 4.295, 9.494], [5.374, 1.846, 9.667], [5.114, 6.49, 10.38], [2.668, 1.654, 10.519], [1.263, 4.38, 10.776], [4.406, 1.079, 11.067], [4.651, 4.681, 11.138], [1.828, 6.229, 11.206], [2.178, 2.897, 11.891], [4.264, 3.003, 12.003], [3.333, 5.66, 12.179], [0.422, 0.356, 12.197], [4.575, 3.047, 13.988], [2.982, 5.416, 14.085], [0.795, 0.656, 14.086], [1.82, 3.01, 14.294], [5.664, 5.458, 14.411], [3.452, 0.664, 14.415], [3.723, 4.234, 16.356], [2.208, 6.683, 16.362], [5.338, 1.849, 16.397], [2.654, 1.848, 16.363], [1.086, 4.247, 16.364], [4.863, 6.678, 16.366], [1.868, 3.043, 18.502], [4.524, 3.044, 18.448], [3.416, 0.614, 18.481], [0.762, 0.612, 18.45], [5.634, 5.461, 18.476], [2.969, 5.462, 18.438], [5.287, 1.813, 20.571], [2.636, 1.814, 20.578], [2.182, 6.661, 20.593], [4.842, 6.666, 20.577], [3.739, 4.247, 20.57], [1.066, 4.248, 20.578], [3.392, 0.597, 22.691], [0.738, 0.593, 22.722], [5.594, 5.444, 22.681], [2.934, 5.449, 22.721], [1.837, 3.02, 22.644], [4.5, 3.017, 22.703]]}, "structure_relaxed_in_r2scan": {"lattice_angstrom": [[5.325, 0.0, 0.0], [0.659, 7.264, 0.0], [0.806, 2.191, 40.886]], "species": ["Ga", "Ga", "Ga", "Rh", "Rh", "Rh", "Rh", "Ga", "Ga", "Ga", "O", "O", "O", "Ga", "Ga", "Ga", "Ga", "O", "O", "O", "O", "O", "O", "Ga", "Ga", "Ga", "Ga", "O", "O", "O", "O", "O", "O", "Ga", "Ga", "Ga", "Ga", "O", "O", "O", "O", "O", "O", "Ga", "Ga", "Ga", "Ga", "O", "O", "O", "O", "O", "O", "Ga", "Ga", "Ga", "Ga", "O", "O", "O", "O", "O", "O", "Ga", "Ga", "Ga", "Ga", "O", "O", "O", "O", "O", "O", "Ga", "Ga", "Ga", "Ga", "O", "O", "O", "O", "O", "O", "Ga", "Ga", "Ga", "Ga", "O", "O", "O", "O", "O", "O", "Ga", "Ga", "Ga", "Ga", "O", "O", "O", "O", "O", "O", "Ga", "Ga", "Ga", "Ga", "O", "O", "O", "Ga", "Ga", "Ga", "Rh", "Rh", "Rh", "Rh", "Rh", "Rh", "Ga", "Ga", "Ga", "Rh", "Ga", "Rh", "Ga", "Rh", "Ga", "Rh", "Ga", "Rh", "Ga", "Rh", "Ga", "Rh", "Ga", "Rh", "Ga", "Rh", "Ga"], "cartesian_positions_angstrom": [[5.446, 2.022, -16.121], [2.439, 6.776, -16.093], [3.933, 4.389, -16.006], [2.901, 2.031, -16.071], [4.975, 6.728, -16.063], [1.264, 4.376, -15.982], [0.91, 0.773, -14.183], [1.797, 3.037, -13.994], [0.784, 5.739, -13.998], [3.653, 0.776, -13.979], [2.586, 3.419, -12.268], [5.616, 5.311, -12.183], [3.439, 0.731, -11.985], [1.265, 0.811, -11.81], [1.799, 4.704, -11.2], [4.348, 6.255, -11.12], [3.898, 2.556, -11.114], [2.404, 6.475, -10.653], [0.272, 1.889, -10.47], [3.896, 4.389, -10.387], [2.929, 1.846, -9.65], [5.162, 6.609, -9.471], [1.211, 4.338, -9.467], [1.403, 2.526, -8.814], [1.707, 6.212, -8.762], [4.639, 4.643, -8.68], [4.319, 1.064, -8.662], [0.908, 0.714, -8.027], [4.843, 2.886, -7.958], [3.158, 5.465, -7.763], [5.812, 5.449, -7.225], [2.141, 2.912, -7.018], [3.546, 0.705, -6.967], [1.954, 4.672, -6.247], [1.642, 1.065, -6.244], [4.342, 6.21, -6.218], [4.02, 2.585, -6.22], [3.865, 4.352, -5.487], [2.438, 6.556, -5.49], [5.497, 1.816, -5.263], [2.831, 1.823, -4.722], [1.201, 4.343, -4.51], [5.109, 6.55, -4.496], [1.357, 2.582, -3.738], [4.298, 1.05, -3.738], [4.627, 4.682, -3.738], [1.687, 6.214, -3.738], [0.873, 0.713, -2.982], [4.781, 2.919, -2.982], [3.157, 5.448, -2.76], [5.819, 5.448, -2.225], [3.536, 0.713, -2.003], [2.119, 2.919, -2.003], [4.349, 6.214, -1.246], [1.965, 4.682, -1.246], [1.635, 1.05, -1.246], [4.019, 2.582, -1.246], [3.865, 4.345, -0.489], [2.449, 6.551, -0.489], [5.49, 1.816, -0.267], [2.827, 1.816, 0.267], [1.203, 4.345, 0.489], [5.111, 6.551, 0.489], [1.357, 2.582, 1.246], [4.298, 1.05, 1.246], [4.627, 4.682, 1.246], [1.687, 6.214, 1.246], [0.873, 0.713, 2.003], [4.781, 2.919, 2.003], [3.157, 5.448, 2.225], [0.494, 5.448, 2.76], [3.536, 0.713, 2.982], [2.119, 2.919, 2.982], [4.349, 6.214, 3.738], [1.965, 4.682, 3.738], [1.635, 1.05, 3.738], [4.019, 2.582, 3.738], [3.868, 4.349, 4.482], [2.451, 6.553, 4.498], [5.487, 1.811, 4.707], [2.821, 1.819, 5.253], [1.213, 4.343, 5.479], [5.118, 6.549, 5.476], [4.298, 1.049, 6.225], [4.635, 4.696, 6.215], [1.349, 2.574, 6.242], [1.702, 6.23, 6.252], [4.768, 2.935, 6.947], [0.854, 0.732, 7.009], [3.167, 5.454, 7.205], [0.494, 5.438, 7.761], [3.48, 0.749, 7.949], [2.09, 2.937, 8.013], [3.989, 2.597, 8.648], [4.326, 6.253, 8.683], [1.933, 4.689, 8.784], [1.59, 1.124, 8.819], [2.434, 6.563, 9.447], [3.817, 4.326, 9.458], [5.393, 1.849, 9.62], [5.11, 6.522, 10.394], [2.741, 1.733, 10.398], [1.252, 4.395, 10.7], [4.462, 1.131, 11.074], [4.648, 4.686, 11.131], [1.822, 6.231, 11.19], [2.187, 2.899, 11.868], [4.296, 2.99, 11.967], [3.295, 5.592, 12.145], [0.55, 0.438, 12.125], [4.583, 3.022, 13.973], [3.004, 5.39, 14.064], [0.79, 0.637, 14.055], [1.837, 2.986, 14.275], [5.666, 5.419, 14.412], [3.494, 0.66, 14.421], [3.738, 4.213, 16.337], [2.227, 6.669, 16.301], [5.364, 1.844, 16.394], [2.668, 1.835, 16.361], [1.11, 4.226, 16.364], [4.882, 6.659, 16.369], [1.895, 3.036, 18.486], [4.54, 3.035, 18.432], [3.423, 0.6, 18.471], [0.778, 0.59, 18.419], [5.66, 5.454, 18.464], [2.988, 5.458, 18.405], [5.302, 1.804, 20.544], [2.639, 1.806, 20.576], [2.186, 6.646, 20.575], [4.848, 6.651, 20.57], [3.751, 4.237, 20.554], [1.08, 4.225, 20.573], [3.348, 0.552, 22.688], [0.708, 0.566, 22.702], [5.581, 5.421, 22.682], [2.905, 5.407, 22.701], [1.806, 2.983, 22.675], [4.472, 2.976, 22.684]]}}, {"contact_face": "(110)", "contact_strains_percent": [5.5, -4.2], "area_angstrom2": 38.7, "formula": "Ga59O57Rh20", "electron_barrier_eV": 1.71, "hole_barrier_eV": 2.91, "interface_energy_J_per_m2": 1.92, "rough_electron_barriers_at_the_semiconductors_upper_and_lower_faces_from_the_field_in_its_middle_eV": [2.89, 0.53], "k_mesh": [6, 4, 1], "largest_force_eV_per_angstrom": 0.059, "relaxation_settled": true, "thickest_mixed_layer_angstrom": 0.0, "contact_atoms": 41, "contact_atoms_over_3.6_angstrom_from_the_semiconductors": 30, "structure_from_the_learned_potential": {"lattice_angstrom": [[5.325, 0.0, 0.0], [0.659, 7.264, 0.0], [-2.523, -2.791, 39.862]], "species": ["Ga", "Ga", "Ga", "Rh", "Rh", "Rh", "Rh", "Ga", "Rh", "Rh", "Ga", "Ga", "O", "O", "O", "Ga", "Ga", "Ga", "Ga", "O", "O", "O", "O", "O", "O", "Ga", "Ga", "Ga", "Ga", "O", "O", "O", "O", "O", "O", "Ga", "Ga", "Ga", "Ga", "O", "O", "O", "O", "O", "O", "Ga", "Ga", "Ga", "Ga", "O", "O", "O", "O", "O", "O", "Ga", "Ga", "Ga", "Ga", "O", "O", "O", "O", "O", "O", "Ga", "Ga", "Ga", "Ga", "O", "O", "O", "O", "O", "O", "Ga", "Ga", "Ga", "Ga", "O", "O", "O", "O", "O", "O", "Ga", "Ga", "Ga", "Ga", "O", "O", "O", "O", "O", "O", "Ga", "Ga", "Ga", "Ga", "O", "O", "O", "O", "O", "O", "Ga", "Ga", "Ga", "Ga", "Ga", "Rh", "Rh", "Ga", "Rh", "Ga", "Rh", "Rh", "Ga", "Rh", "Ga", "Rh", "Ga", "Rh", "Ga", "Rh", "Ga", "Rh", "Ga", "Rh", "Ga", "Rh", "Ga", "Rh", "Ga", "Rh", "Ga"], "cartesian_positions_angstrom": [[5.646, 4.021, -16.366], [2.294, 6.447, -16.36], [3.617, 1.611, -16.348], [0.993, 1.6, -16.472], [4.95, 6.45, -16.475], [2.937, 4.02, -16.457], [1.261, 5.233, -14.344], [3.885, 5.177, -14.353], [2.668, 0.404, -14.332], [4.664, 2.805, -14.316], [0.048, 0.435, -14.308], [1.929, 2.813, -13.885], [0.76, 5.464, -12.23], [3.178, 0.339, -12.187], [2.256, 2.88, -11.952], [4.325, 2.747, -11.863], [4.653, 6.206, -11.29], [2.019, 4.656, -11.106], [1.782, 1.036, -11.064], [3.952, 4.43, -10.75], [5.353, 1.71, -10.608], [2.401, 6.497, -10.375], [2.728, 1.805, -9.63], [5.104, 6.55, -9.505], [1.16, 4.268, -9.49], [4.618, 4.692, -8.801], [4.255, 1.092, -8.813], [1.684, 6.251, -8.665], [1.355, 2.592, -8.625], [4.755, 2.918, -8.066], [0.808, 0.76, -7.983], [3.173, 5.42, -7.787], [0.518, 5.444, -7.246], [3.513, 0.714, -7.035], [2.124, 2.933, -6.955], [4.373, 6.219, -6.254], [4.022, 2.569, -6.249], [1.984, 4.691, -6.206], [1.642, 1.044, -6.211], [3.891, 4.344, -5.506], [2.453, 6.538, -5.502], [5.487, 1.816, -5.28], [2.827, 1.807, -4.733], [1.208, 4.344, -4.502], [5.12, 6.555, -4.522], [1.357, 2.582, -3.738], [4.298, 1.05, -3.738], [4.627, 4.682, -3.738], [1.687, 6.214, -3.738], [0.873, 0.713, -2.982], [4.781, 2.919, -2.982], [3.157, 5.448, -2.76], [5.819, 5.448, -2.225], [3.536, 0.713, -2.003], [2.119, 2.919, -2.003], [4.349, 6.214, -1.246], [1.965, 4.682, -1.246], [1.635, 1.05, -1.246], [4.019, 2.582, -1.246], [3.865, 4.345, -0.489], [2.449, 6.551, -0.489], [5.49, 1.816, -0.267], [2.827, 1.816, 0.267], [1.203, 4.345, 0.489], [5.111, 6.551, 0.489], [1.357, 2.582, 1.246], [4.298, 1.05, 1.246], [4.627, 4.682, 1.246], [1.687, 6.214, 1.246], [0.873, 0.713, 2.003], [4.781, 2.919, 2.003], [3.157, 5.448, 2.225], [0.494, 5.448, 2.76], [3.536, 0.713, 2.982], [2.119, 2.919, 2.982], [4.349, 6.214, 3.738], [1.965, 4.682, 3.738], [1.635, 1.05, 3.738], [4.019, 2.582, 3.738], [3.866, 4.35, 4.49], [2.454, 6.553, 4.512], [5.486, 1.801, 4.707], [2.817, 1.812, 5.236], [1.206, 4.355, 5.476], [5.13, 6.535, 5.471], [4.293, 1.026, 6.204], [1.336, 2.585, 6.21], [4.634, 4.695, 6.238], [1.711, 6.229, 6.275], [4.754, 2.922, 6.936], [0.874, 0.744, 7.024], [3.176, 5.444, 7.242], [0.526, 5.458, 7.789], [3.554, 0.68, 7.91], [2.073, 2.97, 7.93], [3.892, 2.498, 8.598], [2.013, 4.694, 8.768], [4.375, 6.221, 8.773], [1.495, 1.178, 8.81], [2.458, 6.624, 9.468], [3.939, 4.334, 9.475], [5.359, 2.018, 9.71], [2.718, 1.877, 10.094], [5.152, 6.713, 10.505], [1.339, 4.505, 10.594], [5.085, 3.559, 10.818], [1.578, 6.326, 11.126], [3.648, 0.881, 11.275], [3.518, 4.955, 12.954], [1.376, 2.324, 12.945], [4.167, 2.641, 13.008], [2.82, 7.255, 13.098], [1.558, 6.031, 14.817], [2.436, 3.674, 15.098], [3.217, 1.242, 15.007], [0.465, 1.245, 15.154], [4.373, 6.039, 15.189], [5.179, 3.697, 15.028], [0.784, 4.863, 17.183], [1.449, 2.442, 17.156], [2.098, 0.036, 17.208], [3.409, 4.865, 17.17], [4.096, 2.441, 17.201], [4.779, 0.022, 17.162], [4.438, 6.078, 19.265], [5.1, 3.659, 19.256], [0.437, 1.239, 19.289], [1.775, 6.081, 19.261], [2.433, 3.654, 19.265], [3.095, 1.23, 19.263], [2.104, 0.02, 21.364], [3.439, 4.871, 21.359], [4.092, 2.45, 21.338], [4.766, 0.022, 21.348], [0.776, 4.863, 21.33], [1.43, 2.439, 21.367]]}, "structure_relaxed_in_r2scan": {"lattice_angstrom": [[5.325, 0.0, 0.0], [0.659, 7.264, 0.0], [-2.56, -2.809, 39.907]], "species": ["Ga", "Ga", "Ga", "Rh", "Rh", "Rh", "Rh", "Ga", "Rh", "Rh", "Ga", "Ga", "O", "O", "O", "Ga", "Ga", "Ga", "Ga", "O", "O", "O", "O", "O", "O", "Ga", "Ga", "Ga", "Ga", "O", "O", "O", "O", "O", "O", "Ga", "Ga", "Ga", "Ga", "O", "O", "O", "O", "O", "O", "Ga", "Ga", "Ga", "Ga", "O", "O", "O", "O", "O", "O", "Ga", "Ga", "Ga", "Ga", "O", "O", "O", "O", "O", "O", "Ga", "Ga", "Ga", "Ga", "O", "O", "O", "O", "O", "O", "Ga", "Ga", "Ga", "Ga", "O", "O", "O", "O", "O", "O", "Ga", "Ga", "Ga", "Ga", "O", "O", "O", "O", "O", "O", "Ga", "Ga", "Ga", "Ga", "O", "O", "O", "O", "O", "O", "Ga", "Ga", "Ga", "Ga", "Ga", "Rh", "Rh", "Ga", "Rh", "Ga", "Rh", "Rh", "Ga", "Rh", "Ga", "Rh", "Ga", "Rh", "Ga", "Rh", "Ga", "Rh", "Ga", "Rh", "Ga", "Rh", "Ga", "Rh", "Ga", "Rh", "Ga"], "cartesian_positions_angstrom": [[5.676, 4.028, -16.373], [2.322, 6.458, -16.371], [3.635, 1.618, -16.36], [1.014, 1.607, -16.498], [4.978, 6.455, -16.49], [2.965, 4.03, -16.478], [1.27, 5.248, -14.348], [3.903, 5.178, -14.361], [2.713, 0.413, -14.335], [4.687, 2.812, -14.332], [0.081, 0.453, -14.33], [1.957, 2.828, -13.893], [0.77, 5.456, -12.207], [3.208, 0.357, -12.14], [2.257, 2.87, -11.946], [4.33, 2.706, -11.864], [4.665, 6.196, -11.281], [2.018, 4.642, -11.092], [1.795, 1.034, -11.04], [3.945, 4.433, -10.729], [5.373, 1.717, -10.538], [2.387, 6.503, -10.356], [2.728, 1.806, -9.603], [5.098, 6.548, -9.481], [1.162, 4.274, -9.465], [4.603, 4.689, -8.81], [4.259, 1.094, -8.812], [1.669, 6.246, -8.658], [1.341, 2.589, -8.622], [4.75, 2.925, -8.045], [0.805, 0.754, -7.961], [3.168, 5.422, -7.771], [0.514, 5.445, -7.226], [3.516, 0.715, -7.019], [2.115, 2.93, -6.945], [4.37, 6.216, -6.253], [4.018, 2.569, -6.249], [1.98, 4.691, -6.208], [1.641, 1.043, -6.212], [3.884, 4.34, -5.493], [2.456, 6.54, -5.49], [5.484, 1.816, -5.27], [2.826, 1.808, -4.725], [1.207, 4.345, -4.496], [5.116, 6.553, -4.515], [1.357, 2.582, -3.738], [4.298, 1.05, -3.738], [4.627, 4.682, -3.738], [1.687, 6.214, -3.738], [0.873, 0.713, -2.982], [4.781, 2.919, -2.982], [3.157, 5.448, -2.76], [5.819, 5.448, -2.225], [3.536, 0.713, -2.003], [2.119, 2.919, -2.003], [4.349, 6.214, -1.246], [1.965, 4.682, -1.246], [1.635, 1.05, -1.246], [4.019, 2.582, -1.246], [3.865, 4.345, -0.489], [2.449, 6.551, -0.489], [5.49, 1.816, -0.267], [2.827, 1.816, 0.267], [1.203, 4.345, 0.489], [5.111, 6.551, 0.489], [1.357, 2.582, 1.246], [4.298, 1.05, 1.246], [4.627, 4.682, 1.246], [1.687, 6.214, 1.246], [0.873, 0.713, 2.003], [4.781, 2.919, 2.003], [3.157, 5.448, 2.225], [0.494, 5.448, 2.76], [3.536, 0.713, 2.982], [2.119, 2.919, 2.982], [4.349, 6.214, 3.738], [1.965, 4.682, 3.738], [1.635, 1.05, 3.738], [4.019, 2.582, 3.738], [3.867, 4.351, 4.482], [2.455, 6.553, 4.502], [5.487, 1.803, 4.693], [2.819, 1.815, 5.227], [1.21, 4.353, 5.468], [5.131, 6.538, 5.462], [4.298, 1.029, 6.199], [1.338, 2.584, 6.208], [4.64, 4.698, 6.236], [1.714, 6.23, 6.272], [4.757, 2.923, 6.922], [0.877, 0.746, 7.01], [3.179, 5.449, 7.229], [0.53, 5.469, 7.776], [3.565, 0.681, 7.902], [2.087, 2.971, 7.918], [3.898, 2.498, 8.595], [2.018, 4.694, 8.759], [4.377, 6.226, 8.775], [1.5, 1.182, 8.806], [2.462, 6.631, 9.46], [3.941, 4.337, 9.467], [5.374, 2.037, 9.684], [2.727, 1.879, 10.092], [5.153, 6.729, 10.509], [1.34, 4.508, 10.571], [5.087, 3.551, 10.811], [1.575, 6.324, 11.12], [3.586, 0.851, 11.305], [3.49, 4.938, 12.879], [1.351, 2.311, 12.908], [4.164, 2.627, 13.018], [2.769, 7.229, 13.126], [1.515, 5.984, 14.812], [2.397, 3.632, 15.093], [3.216, 1.225, 14.985], [0.458, 1.216, 15.157], [4.332, 6.008, 15.183], [5.146, 3.672, 15.036], [0.762, 4.85, 17.197], [1.439, 2.427, 17.155], [2.093, 0.032, 17.232], [3.376, 4.846, 17.16], [4.105, 2.431, 17.211], [4.761, 0.002, 17.161], [4.42, 6.057, 19.288], [5.089, 3.643, 19.27], [0.43, 1.227, 19.311], [1.763, 6.068, 19.272], [2.425, 3.641, 19.281], [3.088, 1.216, 19.274], [2.089, 0.007, 21.398], [3.429, 4.857, 21.381], [4.079, 2.432, 21.37], [4.756, 0.008, 21.36], [0.767, 4.848, 21.359], [1.419, 2.425, 21.387]]}}], "notes_on_the_results": {"notes": ["at electron barriers under 0.27 eV the Fermi level is inside r²SCAN's own conduction band, whose electrons may hold the barrier up", "the search could add or remove atoms at the chemical potentials given, as if from a reservoir, and the interface energy includes what that gained; had the two crystals been their only source, with pure elements left over, the same cells would give 2.09 J/m², or less if those elements reacted in turn"]}, "run_times": ["structure search with the learned potential PET-MAD, 2 runs (136 to 140 atoms): 590 to 897 s each on 16 vCPUs (AMD EPYC).", "r²SCAN relaxation in our DFT code, 2 runs (136 to 140 atoms): 645 to 832 s each on 16 vCPUs (Intel Xeon).", "r²SCAN single point in our DFT code (140 atoms): 1,643 s on 16 vCPUs (Intel Xeon).", "r²SCAN single point in our DFT code (136 atoms): 379 s on 16 vCPUs (Intel Xeon)."]}